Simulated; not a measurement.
{"formula": "CaAgAl4", "space_group": "Cmcm", "property": "orbital make-up of the electronic states", "method": {"name": "r²SCAN, with Löwdin's projections of the states", "program": "our DFT code", "known_error": "In our tests on 61 crystals, our DFT code and VASP agreed within 0.05 eV on a centre and 1 point on a share nine times in ten, but another choice of orbitals often changes a share by 10 to 60% of itself, and typically moves a centre by 0.1 eV, or by 0.3 for an early metal's d and 0.7 for a metal's p."}, "notes": ["Our DFT code projects the states on free atoms' orbitals, made orthogonal by Löwdin's method, and our own script averages over energy, so counts and shares are approximate.", "A shell's centre is the mean energy of the middle 80% of its filled states, over all its element's atoms, and its marks are the means around their 10% and 90% points. Its count includes its share of the bonds, so a formally empty shell has one too.", "Energies are from the Fermi level, and states are counted down to −12 eV, or −17 for Al 3p. A shell may have gaps between its marks, so its centre is a mean and needn't be a level. Weight in a distant band can pull a mark far out, and the centre too.", "Densities of states are of both spins, and are converged to about 5%, except beside narrow peaks and in dips. Those at the Fermi level are averaged over about 0.1 eV, so beside a steep edge they take in its tail.", "The rest of the states lies in shells that aren't named, such as most elements' outer s, or in no orbital, as between the atoms. Most metals' empty p shells aren't projected on, so their neighbours' counts and shares take in part of that weight.", "The empty d shell of Ca is projected on for the shares, and not for the counts.", "The d shell of Ca is wide enough to take in part of the neighbours' states, so its weight at the Fermi level can be too high."], "structure": {"cell": {"a": 4.244, "b": 15.76, "c": 6.946}, "sites": [["Ca", "4c", 0, 0.3789, 0.25], ["Ag", "4c", 0, 0.7302, 0.25], ["Al", "4a", 0, 0, 0], ["Al", "4c", 0, 0.5677, 0.25], ["Al", "8f", 0, 0.1742, 0.0566]], "relaxed_in": "r²SCAN", "starting_structure": "a calculated one from the Alexandria database"}, "values": {"filled_shells": {"Ag 4d": {"electrons_per_atom": 9.7, "centre_eV": -6.49, "lower_mark_eV": -7.1, "upper_mark_eV": -5.3}, "Al 3p": {"electrons_per_atom": 2.4, "centre_eV": -3.33, "lower_mark_eV": -7.4, "upper_mark_eV": -0.8}}, "states_at_the_fermi_level_per_eV_per_atom": 0.22, "mean_states_per_eV_per_atom_in_ranges_from_the_fermi_level": {"−1.5 to 0 eV": 0.33, "−0.3 to 0 eV": 0.25, "0 to 0.3 eV": 0.23, "0 to 1.5 eV": 0.35}, "shares_at_the_fermi_level_percent": {"Al 3p": 54, "Ca 3d": 20, "Ag 4d": 2, "the rest": 23}, "states_at_the_fermi_level_per_eV_per_atom_of_its_element": {"Ca 3d": 0.26, "Ag 4d": 0.033, "Al 3p": 0.18}}, "ground_state": {"method": "r²SCAN", "program": "our DFT code", "energy_above_hull_meV_per_atom": 68, "magnetic_order": "none"}, "notes_on_the_results": {"notes": ["Within 1.5 eV of the Fermi level the density of states, per eV and atom and averaged over about 0.1 eV, is highest (0.50) at −1.45 eV. Within 1.5 eV of the Fermi level it is lowest (0.21) at +0.05 eV."]}, "run_times": {"this_property": ["Our DFT code, r²SCAN single point with density of states, 2 runs (12 atoms, 405 k-points, 2,560-point k-mesh for the density of states): 33 to 36 s each on 16 vCPUs (AMD EPYC).", "Of these, the runs added for the analysis of the shells (methods run: r²SCAN) used 9.6 vCPU-minutes.", "Of these, the runs added for the analysis of the Fermi level (methods run: r²SCAN) used 8.8 vCPU-minutes.", "A calculation may also rest on runs that weren't added for it."]}}